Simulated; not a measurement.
{"formula": "LaPt4Zn2Al", "space_group": "R-3m", "property": "plasma frequency and Fermi velocity", "method": {"name": "r²SCAN", "program": "The DFT code and BoltzTraP2 26.3.1", "known_error": "In our tests on 28 metals, its plasma frequencies missed the measured ones by 13% in the median and were mostly too high, most of all in the magnets Fe and FeSn, at 1.7 and 2.6 times the measured."}, "notes": ["BoltzTraP2 interpolated the bands from 1008 irreducible k-points. The sums over the Fermi surface are at 300 K, without spin–orbit coupling. The plasma frequency is Drude's, unscreened. All electrons are taken to have one mean free path λ, which isn't calculated. Correlations that make electrons heavier are left out."], "values": {"plasma_frequency_eV": 4.79, "rms_fermi_velocity_1e5_m_per_s": 6.24, "resistivity_times_mean_free_path_1e-16_ohm_m2": 14.4, "lowest_plasma_frequency_eV": 3.86, "highest_plasma_frequency_eV": 5.2, "resistivity_times_mean_free_path_along_best_axis_1e-16_ohm_m2": 12.3, "resistivity_times_mean_free_path_along_worst_axis_1e-16_ohm_m2": 22.0}, "structure": {"cell": {"a": 4.294, "c": 26.279}, "sites": [["La", "3a", 0, 0, 0], ["Pt", "6c", 0, 0, 0.1351], ["Pt", "6c", 0, 0, 0.4055], ["Zn", "6c", 0, 0, 0.2401], ["Al", "3b", 0, 0, 0.5]], "relaxed_in": "r²SCAN", "starting_structure": "a calculated one from the Alexandria database"}, "ground_state": {"method": "r²SCAN", "program": "dft", "energy_above_hull_meV_per_atom": 72, "magnetic_order": "none"}, "notes_on_the_results": {"notes": ["The plasma frequency is 5.20 eV in the ab plane and 3.86 along c, with a root mean square of 4.79. On their own k-mesh, these sums have 0.39 states per eV and atom at the Fermi level.", "The resistivity times λ is 12.3 × 10⁻¹⁶ Ω m² in the ab plane and 22.0 along c, with a harmonic mean of 14.4."]}, "run_times": {"this_property": ["r²SCAN single point with band energies, 2 runs (8 atoms, 392 k-points): 12 s (bands at 66 k-points) and 15 s (bands at 144 k-points) on 4 vCPUs (AMD EPYC).", "r²SCAN single point with band energies, 5 runs (8 atoms, 392 k-points): from 10 s (bands at 438 k-points) to 19 s (bands at 1,008 k-points) on 16 vCPUs, summing to 72 s.", "BoltzTraP2, band interpolation and Boltzmann transport, 4 runs (8 atoms, 4 bands): from 8 s (144 irreducible k-points) to 11 s (1,008 irreducible k-points) on 4 vCPUs (AMD EPYC), summing to 37 s.", "Together these used 23 vCPU-minutes."]}}